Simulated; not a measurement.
{"formula": "CeIrIn2", "space_group": "Cmcm", "property": "electric field gradients and quadrupole couplings", "method": {"name": "r²SCAN", "program": "our DFT code", "known_error": "In our tests on 74 crystals, none a known magnet or with a U, 83 quadrupole couplings lay typically 10% from the measured ones, but small ones can be far off, and in four salts with nearly degenerate d orbitals Fe's Mössbauer splittings were mostly 1.6 to 3 times too large."}, "notes": ["The gradients are for atoms at rest. Vzz is the tensor's principal value of largest size. A coupling is the size of eQVzz/h, for the isotope's tabulated quadrupole moment Q (Stone, IAEA, INDC(NDS)-0833, 2021). The gradients are calculated with harder PAW data than usual, which can change the gradients at elements other than Ir by about a tenth.", "Spin–orbit coupling is left out, which can move the gradients at and beside Ce, Ir and In. In our tests it moved some heavy elements' by next to nothing, and Bi's in Bi₂Se₃ by over half.", "The gradient at Ir is less sure than the known error says. In our repeats of gradients over 0.3 × 10²¹ V/m² that passed our other checks, our DFT code's and VASP's sizes differed by over a quarter at 17 of 48 sites of Ni and 12 of 44 of Ir, against 4% of all others.", "The gradients are those of the magnetic state, whose order, uneven filling of the orbitals or slight distortion can give a site a gradient or an asymmetry that the structure's symmetry forbids. Where it makes a site's atoms differ, the largest is given. An NQR line leaves out the hyperfine field of that order, which would split it.", "The remaining notes are on the crystal's structure and ground state.", "r²SCAN leaves the 4f electron of trivalent Ce at the Fermi level, which can make an insulator a metal. A partly filled 4f shell has several states in r²SCAN, and a calculation can end in one that is up to 0.1 eV per atom above the lowest.", "r²SCAN can give a metal moments that are too large, or that the real one lacks, and can choose the wrong order."], "caution": "Some of these results are doubtful; see the notes after them.", "structure": {"cell": {"a": 4.443, "b": 10.134, "c": 8.119}, "sites": [["Ce", "4c", 0, 0.0653, 0.25], ["Ir", "4c", 0, 0.7866, 0.25], ["In", "8f", 0, 0.3522, 0.0511]], "relaxed_in": "r²SCAN", "starting_structure": "a calculated one from the Materials Project"}, "values": {"sites": {"Ce": {"Vzz_1e21_V_per_m2": null}, "In": {"Vzz_1e21_V_per_m2": 8.56, "asymmetry": 0.19, "isotope": "115In", "quadrupole_coupling_size_MHz": 160, "highest_NQR_line_MHz": 26.6}}}, "ground_state": {"method": "r²SCAN", "program": "our DFT code", "energy_above_hull_meV_per_atom": 2, "magnetic_order": "ferromagnetic", "kind_of_order_is_decided_in_this_method": false}, "notes_on_the_results": {"notes": ["In 10²¹ V/m², Vzz comes out as +7.57 (asymmetry 0.26) at Ce. That isn't given as a value, since the f shell may be partly filled, and this calculation can't be relied on for which of its orbitals are filled.", "By Löwdin's projections, Ir's d orbitals hold 8.16 electrons, and dxy + dx²−y² − (dxz + dyz)/2 − dz² is −0.01, with z along the axis of Vzz. These counts move charge from anions to cations, so they compare only between sites with like neighbours, and to about 0.03 electron. A positive imbalance makes Vzz more positive, but uneven p orbitals, which aren't counted, often outweigh it.", "At In, a coarser mesh of k-points may change the gradient by up to a quarter, or by 0.04 × 10²¹ V/m² where it is small.", "The remaining notes are on the crystal's structure and ground state.", "The magnetic order is undecided, since the runs disagree on how the lowest states rank."]}, "run_times": {"this_property": ["Our DFT code, r²SCAN single point with electric field gradients, 2 runs (8 atoms, spin-polarised, 800 eV cutoff): 7.4 min (1,024 k-points) and 15 min (2,240 k-points) on 16 vCPUs (AMD EPYC).", "Our DFT code, r²SCAN single point (8 atoms, 480 k-points, spin-polarised): 75 s on 16 vCPUs (AMD EPYC).", "Together these used 6.2 vCPU-hours."]}}